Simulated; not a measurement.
{"formula": "MoSb4O12", "space_group": "I4/mmm", "property": "altermagnetism and spin splitting", "method": {"name": "r²SCAN+U (U = 2.7 eV on Mo)", "program": "dft", "known_error": "Its classing of a given order agreed with a second analysis for all 137 antiferromagnets in our tests, so it is as sure as the calculated order and structure."}, "notes": ["These values belong to the calculated collinear order, which may well not be the real one, and another order would have others.", "In the calculated order, spins are opposed in half of the Mo–Mo pairs at 6.53 Å and in all at 7.27 Å. The real crystal's pattern can be another.", "The values leave out spin–orbit coupling.", "The remaining notes are on the crystal's structure and ground state.", "The gap in r²SCAN+U may be too narrow, but a U on Mo or W can also open a gap in a crystal that is really a metal.", "r²SCAN+U can choose the wrong magnetic order, or give one to a crystal that really has none."], "structure": {"cell": {"a": 7.67, "c": 7.271}, "sites": [["Mo", "2a", 0, 0, 0], ["Sb", "8f", 0.25, 0.25, 0.25], ["O", "8h", 0.3087, 0.3087, 0], ["O", "16n", 0, 0.232, 0.1749]], "relaxed_in": "r²SCAN+U (U = 2.7 eV on Mo)", "starting_structure": "a calculated one from the Alexandria database"}, "values": {"is_altermagnet": false, "largest_spin_moment_within_a_sphere_μB": 1.33}, "ground_state": {"method": "r²SCAN+U", "program": "dft", "energy_above_hull_meV_per_atom": 72, "magnetic_order": "antiferromagnetic"}, "notes_on_the_results": {"notes": ["It isn't an altermagnet, since a translation takes one spin's atoms to the other's, which makes the two spins' bands the same at every k-point. None of the orders that were searched is one."]}}